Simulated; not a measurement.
{"formula": "ZnCr2Te4", "space_group": "Fd-3m", "property": "magnetic ground state among collinear orders", "method": {"name": "r²SCAN+rVV10", "program": "dft", "known_error": "On metals of V to Ni other than oxides and halides in our tests, it told rightly whether a magnet has a net moment or is an antiferromagnet in 82 of 96, made strong magnets' net moments 14% too large on average, and gave moments to 13 of 22 that have no magnetic order. Its competing phases and elements may have used one too. Put on one zero, their energies agreed within 0.13 meV per atom in nine of ten, but about one magnetic run in fifty ended in another state."}, "notes": ["The moments are spins alone, and a site's is that within a sphere whose radius is about 0.4 of its atom's shortest bond.", "The values with spin–orbit coupling rest on a further run, with no atom moved and the spins started along c. All the others leave it out.", "The polarisation is averaged over about 0.1 eV.", "Moments that are too large can reverse the polarisation's sign, as they do in iron.", "In our tests, without rVV10, r²SCAN made most magnetic metals' net moments too large, a few by over half. A weak moment can be several times too large, and even a large one may not be real."], "caution": "Some of these results are doubtful; see the notes after them.", "structure": {"origin_choice": 2, "cell": {"a": 11.343}, "sites": [["Zn", "8a", 0.125, 0.125, 0.125], ["Cr", "16d", 0.5, 0.5, 0.5], ["Te", "32e", 0.2592, 0.2592, 0.2592]], "relaxed_in": "r²SCAN+rVV10", "starting_structure": "a calculated one, made by putting other elements into a structure from the Materials Project or the Crystallography Open Database and relaxing it with the learned potential PET-OMat"}, "values": {"magnetic_order": "ferromagnetic", "kind_of_order_is_decided_in_this_method": true, "net_moment_μB_per_formula_unit": 6.0, "magnetisation_T": 0.38, "site_moments_μB": {"Cr": 3.11, "Te": -0.11}, "with_spin_orbit": {"sizes_of_spin_moments_μB": {"Cr": 3.12}, "net_spin_moment_μB_per_formula_unit": 6.02}, "without_it_on_the_same_k_points": {"sizes_of_spin_moments_μB": {"Cr": 3.11}, "net_spin_moment_μB_per_formula_unit": 5.98}, "list_of_orders": [{"order": "parallel spins", "energy_meV_per_magnetic_atom": 0}, {"order": "spins opposed in 1/4 of the Cr–Cr pairs at 4.01 Å and half at 6.95 Å", "energy_meV_per_magnetic_atom": 11.3}, {"order": "spins opposed in 1/3 of the Cr–Cr pairs at 4.01 Å and 2/3 at 6.95 Å", "energy_meV_per_magnetic_atom": 15.3}, {"order": "spins opposed in 2/3 of the Cr–Cr pairs at 4.01 Å and 1/3 at 6.95 Å", "energy_meV_per_magnetic_atom": 43}]}, "ground_state": {"method": "r²SCAN+rVV10", "program": "dft", "energy_above_hull_meV_per_atom": 0}, "notes_on_the_results": {"notes": ["By their coarse meshes of k-points, the list's energies can be several meV off.", "This is the lowest state found from five collinear starts. The list's distances and energies, per Cr, are from rougher runs with fewer k-points, on the structure relaxed from parallel spins. With the two compared states relaxed and with the full k-points, the best other state lies 10.3 meV per Cr higher. The list leaves out further states, from +57 up.", "The majority spin has a gap of 0.14 eV, with the Fermi level within 0.05 eV of its lower edge.", "The ground state's bands, in r²SCAN+rVV10, touch or overlap only slightly, and that functional can close a real gap.", "Spin–orbit coupling takes the ground state's density of states at the Fermi level from 0.02 to 0.11 per eV per atom."]}}